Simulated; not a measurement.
{"formula": "Sc3MgAl2", "space_group": "P4/mmm", "property": "electric field gradients and quadrupole couplings", "method": {"name": "r²SCAN", "program": "dft", "known_error": "In our tests on 74 crystals, 83 quadrupole couplings of various elements lay typically 10% from the measured ones, and within 25% four times in five, though small ones can be far off."}, "notes": ["The gradients are for atoms at rest. Vzz is the tensor's principal value of largest size. A coupling is the size of eQVzz/h, for the isotope's tabulated quadrupole moment Q (Stone, IAEA, INDC(NDS)-0833, 2021). A site's number counts its element's sites in the structure's order."], "caution": "Some of these results are doubtful; see the notes after them.", "values": {"sites": {"Sc1": {"Vzz_1e21_V_per_m2": -0.42, "asymmetry": 0.0, "isotope": "45Sc", "quadrupole_coupling_size_MHz": 2.24, "highest_NQR_line_MHz": 0.48}, "Sc2": {"Vzz_1e21_V_per_m2": 0.16, "asymmetry": 0.0, "isotope": "45Sc", "quadrupole_coupling_size_MHz": 0.868, "highest_NQR_line_MHz": 0.186}, "Mg": {"Vzz_1e21_V_per_m2": 0.82, "asymmetry": 0.0, "isotope": "25Mg", "quadrupole_coupling_size_MHz": 3.94, "highest_NQR_line_MHz": 1.18}, "Al": {"Vzz_1e21_V_per_m2": -0.57, "asymmetry": 0.0, "Vzz_axis": "along c", "isotope": "27Al", "quadrupole_coupling_size_MHz": 2.02, "highest_NQR_line_MHz": 0.606}}}, "structure": {"cell": {"a": 3.43, "c": 10.423}, "sites": [["Sc", "1a", 0, 0, 0], ["Sc", "2g", 0, 0, 0.3198], ["Mg", "1d", 0.5, 0.5, 0.5], ["Al", "2h", 0.5, 0.5, 0.1618]], "relaxed_in": "r²SCAN", "starting_structure": "a calculated one from the Alexandria database"}, "ground_state": {"method": "r²SCAN", "program": "dft", "energy_above_hull_meV_per_atom": 30, "magnetic_order": "none"}, "notes_on_the_results": {"notes": ["By Löwdin's projections, Al's p orbital along the axis of Vzz holds 0.96 electrons, and the two across it 0.84 each on average. These counts move charge from anions to cations, so they compare only between sites with like neighbours, and to about 0.03 electron. In our tests an imbalance of under 0.2 electron followed the gradient poorly.", "At Sc1, Sc2 and Mg, a coarser mesh of k-points may change the gradient by up to a quarter, or by 0.04 × 10²¹ V/m² where it is small.", "The remaining notes are on the crystal's structure and ground state.", "The crystal lies 30 meV per atom above another structure of this formula, one from our own calculations in space group P-3m1."]}, "run_times": {"this_property": ["r²SCAN single point with electric field gradients (6 atoms, 3,240 k-points): 8 s on 16 vCPUs (AMD EPYC).", "r²SCAN single point with electric field gradients (6 atoms, 1,536 k-points): 9 s on 4 vCPUs (AMD EPYC).", "r²SCAN single point (6 atoms, 726 k-points): 11 s on 4 vCPUs (AMD EPYC).", "Together these used 3.5 vCPU-minutes."]}}